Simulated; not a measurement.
{"formula": "HfS2", "space_group": "P-3m1", "property": "point defect", "of": {"defect": "Sc on Hf's site"}, "method": {"name": "HSE06 supercell at one k-point, with the atoms held where r²SCAN+rVV10 left them after a search in PBEsol, and corrected for its size", "program": "VASP 6.6.1, with our DFT code for the band gap and the permittivities, and pydefect 0.10.1 for the correction", "known_error": "Only two deep acceptors' levels were checked, which were 0.06 and 0.13 eV deeper than measured."}, "notes": ["Charges from +1 to −1 were calculated, in a supercell of 54 atoms whose images lie 10.9 Å apart. There, at one mean-value k-point, away from Γ, VASP relaxed seven defect structures with PBEsol, and then, with r²SCAN+rVV10, the best at each charge that the defect held. A relaxation stops, often at its first step in the second functional, once it is predicted to gain under 4 meV more in the first or 8 meV in the second, and that gain is counted. One that runs out of steps may have up to 50 meV left. The size correction (after Kumagai and Oba) uses a static permittivity of 5 to 36 by axis.", "Where Sc has a partly filled d or f shell, its levels are less sure, since its structures and spins are r²SCAN's, and a hybrid too can misplace such a shell.", "Only the nearest neighbours are listed, so longer bonds may be left out.", "A shallow level's depth isn't the hybrid's own, since the model takes its mass and permittivity from the study in r²SCAN.", "The remaining notes are on the crystal's structure and ground state.", "A crystal with this formula and space group has been made, but this one began from another, predicted structure, and needn't have the same arrangement of atoms.", "The gap in r²SCAN+rVV10 is typically 20 to 30% too narrow, by our tests."], "caution": "Some of these results are doubtful; see the notes after them.", "values": {"host_band_gap_eV": 1.86, "stable_charges": [0, -1], "transition_levels": [{"charges": "0/-1", "above_valence_band_eV": 0.03, "below_conduction_band_eV": 1.83, "kind": "shallow acceptor"}]}, "structure": {"cell": {"a": 3.63, "c": 5.88}, "sites": [["Hf", "1a", 0, 0, 0], ["S", "2d", "1/3", "2/3", 0.2446]], "relaxed_in": "r²SCAN+rVV10", "starting_structure": "a guess, made by putting other elements into another crystal's structure, and relaxing or resizing it with learned potentials"}, "ground_state": {"method": "r²SCAN+rVV10", "program": "our DFT code", "energy_above_hull_meV_per_atom": 0, "magnetic_order": "none"}, "notes_on_the_results": {"notes": ["VASP then ran HSE06 on two of the defect's structures and on the perfect cell, with the atoms held. Those are the states that were stable in r²SCAN or might become so, and the hybrid hasn't tested any other charge. The valence-band top is the perfect cell's highest level, moved by r²SCAN's step from its k-point to the true top, and the gap of 1.9 eV is HSE06's by our DFT code. These values leave out spin–orbit coupling, which hardly changes the ground state's gap.", "As the Fermi level rises through the gap, the defect's charge goes from 0 to −1. (0/−1) is shallow: no deeper state of its hole was found, and a hydrogen-like model with a calculated band mass of 0.79 free-electron masses binds it by roughly 0.03 eV. No positive state was found to be stable in the gap.", "Counting from the valence-band top, the study from r²SCAN+rVV10's energies, in the same gap, has (0/−1) shallow, about 0.03 eV from the valence-band top by a hydrogen-like model.", "At a charge of −1, it has 6 S at 2.57 Å, where Hf had 6 S at 2.54 Å.", "In HSE06 some of the charge is in a band at a charge of 0, so that state is left out.", "These further numbers aren't settled. A state at a charge of 0 isn't counted, since some of the charge is in a band. If it is counted, then by HSE06's own states, at 0 and −1, (0/−1) lies 0.04 eV above the valence-band top. The energy of so spread a hole depends on the cell. At its one k-point, the perfect crystal's highest filled level lies 0.20 eV below the valence-band top, and the hole gains up to 0.11 eV by exchange with itself.", "The remaining notes are on the crystal's structure and ground state.", "The crystal's relaxation began in space group P-3m1 with 9 atoms in the primitive cell, and ended within 0.03 Å of a smaller cell in that group.", "Only estimates put some other structures of this formula higher, so one may still be lower. They rest on stored DFT results in our DFT code's r²SCAN, shifted by a fit to the scale of our DFT code's r²SCAN+rVV10. Only the shift depends on structures that a learned potential relaxed."]}, "run_times": {"this_property": ["Our DFT code, r²SCAN single point, 2 runs (3 atoms): 4 s (196 k-points) and 5 s (700 k-points) on 4 vCPUs (AMD EPYC).", "Our DFT code, r²SCAN single point with band energies, 3 runs (3 atoms): from 6 s (196 k-points, bands at 119 k-points) to 6 s (320 k-points, bands at 4 k-points) on 4 vCPUs (AMD EPYC), summing to 18 s.", "Our DFT code, HSE06 single point with band energies (3 atoms, 288 k-points, bands at 4 k-points): 49 s on 16 vCPUs (Intel Xeon).", "Our DFT code, r²SCAN DFPT Γ-point phonons, permittivity and Born charges with their ground state (3 atoms, 288 k-points, further k-points of its own for the field's response): 27 s on 4 vCPUs (AMD EPYC).", "pydefect, finite-size charge corrections, 11 runs: 2 to 4 s each on 4 vCPUs, summing to 32 s.", "Its runs, timed or not, include those on the perfect crystal, and the semilocal search for the defect's structures."]}}